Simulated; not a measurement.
{"formula": "BaGe4O9", "space_group": "P321", "property": "barrier to an ion's migration", "of": {"ion": "Ba", "charge": 2, "mechanism": "vacancy", "path": "the easiest"}, "method": {"name": "HSE06 in a supercell, on paths from nudged elastic bands in the learned potential PET-MAD", "program": "The DFT code, with UPET 0.3.1 and ASE 3.30 for the paths", "known_error": "In our tests on 21 barriers of charged defects in insulators, nearly all of them vacancies, HSE06 missed the measured one by 0.16 eV on average and was too low in 17, where r²SCAN missed by 0.13 eV."}, "notes": ["The barrier is the least energy, above the lowest form of one isolated vacancy, at which the hops that were found join into an endless path. The energy to make the vacancy, its binding to other defects, and zero-point motion are left out.", "The supercell has 84 atoms and repeats every 9.5 Å, with the crystal's lattice held. The vacancy is made by removing Ba²⁺, against a uniform background charge, so no polaron goes with it. The lattice is r²SCAN's, and HSE06's own could give another barrier. The potential has no notion of charge, so its own energies may be those of another charge.", "The potential's own figures come from structures that the learned potential PET-MAD relaxed and DFT didn't. The potential was trained on r²SCAN, and has no notion of charge.", "HSE06 samples the supercell's whole zone with one special k-point.", "Within one search, any second potential only recalculates the energies, with no atom moved, and its figures aren't given here.", "The search follows a limited number of forms and hops, and can miss a lower path.", "Fixed settings of the search for hops, unless a run says otherwise: BFGS relaxes the defect's forms to 0.015 eV/Å or for 150 steps, whichever comes first. Each hop is first relaxed halfway along, in up to 5 of the roomiest ways past the atoms in between. Only hops that may bear on a barrier, and a few more, get a band, by one of those ways. Another way gets one only if its middle lies below that band's top, so a lower way can be missed. A band starts with 5 to 9 images between its ends, and has springs of 1 eV/Å² and the improved tangent. FIRE moves it to 0.3 eV/Å or for 25 steps, and then, with its top image climbing and looser limits for the others, to 0.04 eV/Å or for 80 steps. A band that passes a resting place is split there. A top image that hasn't settled is then moved on its own, by BFGS. A hop is given up if its ends relax to other places, if over 0.12 eV/Å is left on its top image, or if an atom jumps over 2.2 Å between images. In a larger cell BFGS relaxes each form and saddle to 0.01 eV/Å or for 110 steps, with a saddle kept from moving along its unstable mode, or along its band if none is found. It counts as lost there if its fastest atom's distance to one of its 4 nearest neighbours changes by over 0.3 Å. Any band still running 120 minutes into the search is stopped, and so is any relaxation at 180 minutes.", "Fixed settings of the denser bands in PET-MAD: up to 12 hops that still have no saddle, and may decide the easiest path or the barrier that was asked for, get such bands from two starts, and keep the lower. Those have 7 to 35 images between their ends, whatever number the run has set, and springs of 5 eV/Å². FIRE moves them whole for up to 250 steps, and only then do their top images climb, by BFGS. They are given up 220 minutes into the search, and in this potential the search's other two limits on time are 180 minutes longer than usual.", "Fixed settings of DFT's correction of a hop: it takes up to 10 quasi-Newton steps, which start from the potential's force constants and move no atom over 0.2 Å. They end once the next is predicted to change the energy by under 0.02 eV, or 0.06 after the last that is allowed, and that change is added. A saddle whose first forces reach 0.15 eV/Å (rms) is also tested by a step off it, if any step is left. HSE06 takes its own such steps after the semilocal functional's, from that one's geometry and force constants wherever it has settled the cell.", "The remaining notes are on the crystal's structure and ground state.", "The gap in r²SCAN is typically 20 to 30% too narrow, by our tests."], "caution": "Some of these results are doubtful; see the notes after them.", "structure": {"cell": {"a": 11.649, "c": 4.755}, "sites": [["Ba", "3e", 0.332, 0, 0], ["Ge", "1a", 0, 0, 0], ["Ge", "2d", "1/3", "2/3", 0.1011], ["Ge", "3f", 0.821, 0, 0.5], ["Ge", "6g", 0.1498, 0.6625, 0.5916], ["O", "3f", 0.5179, 0, 0.5], ["O", "6g", 0.0636, 0.1518, 0.2352], ["O", "6g", 0.1115, 0.7868, 0.6916], ["O", "6g", 0.182, 0.5885, 0.8752], ["O", "6g", 0.2502, 0.5137, 0.3256]], "relaxed_in": "r²SCAN", "starting_structure": "a calculated one from the Materials Project"}, "values": {"barrier_eV": 1.07, "path_crosses_the_crystal": "along c", "hops_calculated_in_DFT": [{"between": "two Ba sites", "length_Å": 4.75, "direction": "along c", "saddle_above_the_lowest_form_eV": 1.07}], "neighbours_of_the_moving_ion": {"at_the_limiting_saddle": "7 O at 2.55 to 2.79 Å, 2 more O at 3.25 Å and 6 Ge at 3.41 to 3.58 Å", "nearest_other_atom_there": "O at 4.05 Å", "nearest_O_there_had_they_not_moved": "2.27 to 2.77 Å", "nearest_O_when_it_is_on_its_lattice_site": "8 at 2.73 to 3.03 Å"}, "by_the_learned_potential_alone": {"barrier_without_size_correction_eV": null, "energies_along_the_limiting_hop_without_size_correction_eV": [0.0, 0.16, 0.51, 0.92, 1.16, 1.22, 1.18, 0.97, 0.55, 0.17, 0.0], "limiting_hop_bows_by_Å": 0.1}}, "ground_state": {"method": "r²SCAN", "program": "dft", "energy_above_hull_meV_per_atom": 0, "magnetic_order": "none"}, "notes_on_the_results": {"notes": ["The barrier isn't corrected for the strain between the defect and its periodic copies, which is often worth 0.1 eV. The potential's correction, from a cell of 252 atoms (15.0 Å), wasn't applied, since its energies shift there against each other by up to 0.37 eV, which is more than strain would explain, so the cell's size may matter more than usual. With the larger cell's energies, the potential's own barrier would go from 1.22 to 0.85 eV. No elastic band was run there, and its forms and saddles were only relaxed again, so one of them may have turned into another. By a sum over point charges, the charge's interaction with its copies makes the barrier too high by about 2.8 eV divided by the static permittivity, which wasn't calculated.", "For comparison, r²SCAN by the DFT code puts the limiting saddle 1.12 eV above the same form of the vacancy, in the same supercell, where HSE06 has 1.07.", "On the vacancy as r²SCAN had relaxed it, HSE06 found forces of 0.11 eV/Å (rms), and took 1 step, which moved atoms by up to 0.03 Å. On the saddle as r²SCAN had relaxed it, HSE06 found forces of 0.11 eV/Å (rms), and took 1 step, which moved atoms by up to 0.03 Å.", "Of 3 candidate hops, the potential has a finished band for each. With no correction for the cell's size, it has the limiting hop's top at 1.22 eV. The lowest hops that this calculation left to the potential are one of 6.74 Å along ⟨1 −1 0⟩, with its top at 4.58 eV; one of 6.70 Å along ⟨1 −1 0⟩, at 4.73 eV.", "HSE06's barrier was sought only for the easiest path. In the semilocal functional, the easiest path takes 1.12 eV, and joining hops into one network in all three directions takes 4.61 eV, by a calculation that rests partly on structures which only the potential relaxed. The search tries no hop longer than 7.0 Å, and the 4.61 eV hop is nearly that long, so it may have missed a lower path.", "The potential's own barrier has no value, since the top of a hop that may decide the barrier changes from 1.22 to 0.85 eV between supercells of 84 and 252 atoms. Taken as they stand, its energies give 1.22 eV in this supercell."]}, "run_times": {"this_property": ["HSE06 single point, 5 runs: from 15 s (42 atoms, 3 k-points) to 60 s (83 atoms, 1 k-point, charged cell) on 16 vCPUs (AMD EPYC), summing to 3.8 min.", "r²SCAN single point, 5 runs: from 9 s (42 atoms, 3 k-points) to 29 s (83 atoms, 1 k-point, charged cell) on 4 vCPUs (AMD EPYC), summing to 1.9 min.", "The learned potential PET-MAD, relaxations and nudged elastic bands for a vacancy's hops, then single points of the smaller cell in PET-OMat (83 atoms, at least 3 paths, minima and saddles relaxed again with 251 atoms): 23 min on 16 vCPUs (AMD EPYC).", "The learned potential PET-MAD, finite-difference Hessian to precondition DFT's steps, 2 runs (83 atoms): 91 to 92 s each on 4 vCPUs (AMD EPYC).", "Together these used 7.5 vCPU-hours."]}}